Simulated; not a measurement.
{"formula": "K2Mg(SO4)2·6H2O", "space_group": "P2_1/c", "property": "relaxed structure and formation energy", "method": {"name": "r²SCAN", "program": "dft", "known_error": "On oxides and halides in our tests, it missed measured formation enthalpies by 0.07 eV per atom and volumes by 1% on average. Its competing phases and elements may have used any of our builds. Put on one zero, their energies agreed within 0.13 meV per atom in nine of ten, but about one magnetic run in fifty ended in another state."}, "notes": ["The hull is built from a list of measured and predicted phases of these elements, in the same method. Most of those were relaxed by a learned potential and then loosely by DFT, which in a few left the potential's cell as it was.", "The formation energy leaves out zero-point energy, which matters with so much hydrogen.", "A label such as H1 counts that element's sites, in the structure's order.", "The formation energy is relative to bcc K, hcp Mg, H₂ molecules, orthorhombic S₈ and O₂ molecules.", "Our list of phases has no other structure of this formula, so none was compared.", "The gap in r²SCAN is typically 20 to 30% too narrow, by our tests."], "structure": {"cell": {"a": 6.131, "b": 12.131, "c": 9.009, "beta": 104.36}, "sites": [["K", "4e", 0.3408, 0.1582, 0.6329], ["Mg", "2a", 0, 0, 0], ["H", "4e", 0.0048, 0.6914, 0.6426], ["H", "4e", 0.0751, 0.6014, 0.7694], ["H", "4e", 0.0906, 0.1235, 0.2519], ["H", "4e", 0.3217, 0.0859, 0.2218], ["H", "4e", 0.3362, 0.6453, 0.5261], ["H", "4e", 0.342, 0.5605, 0.3959], ["S", "4e", 0.2791, 0.6337, 0.088], ["O", "4e", 0.0289, 0.1157, 0.8314], ["O", "4e", 0.0554, 0.6708, 0.1058], ["O", "4e", 0.1676, 0.1086, 0.1711], ["O", "4e", 0.2536, 0.5757, 0.9407], ["O", "4e", 0.296, 0.5694, 0.4918], ["O", "4e", 0.3841, 0.5573, 0.2146], ["O", "4e", 0.4305, 0.7303, 0.0951]], "relaxed_in": "r²SCAN", "before_relaxation": {"source": "a measured one from the Crystallography Open Database", "space_group": "P2_1/c", "cell": {"a": 6.133, "b": 12.248, "c": 9.095, "beta": 104.88}, "sites": [["K", "4e", 0.3407, 0.1538, 0.6313], ["Mg", "2a", 0, 0, 0], ["H", "4e", 0.003, 0.677, 0.645], ["H", "4e", 0.054, 0.604, 0.745], ["H", "4e", 0.104, 0.124, 0.232], ["H", "4e", 0.284, 0.09, 0.208], ["H", "4e", 0.334, 0.631, 0.527], ["H", "4e", 0.34, 0.566, 0.427], ["S", "4e", 0.2743, 0.6361, 0.0892], ["O", "4e", 0.0309, 0.1134, 0.8331], ["O", "4e", 0.0535, 0.674, 0.1073], ["O", "4e", 0.1656, 0.1088, 0.1688], ["O", "4e", 0.2457, 0.5791, 0.9442], ["O", "4e", 0.2975, 0.5693, 0.4942], ["O", "4e", 0.3798, 0.5607, 0.2133], ["O", "4e", 0.4273, 0.7301, 0.0955]]}}, "values": {"formation_energy_eV_per_atom": -1.495, "energy_above_hull_meV_per_atom": 0, "cohesive_energy_eV_per_atom": 3.98, "band_gap_eV": 5.93, "gap_is_direct": true, "least_direct_gap_eV": 5.93, "density_g_per_cm3": 2.06, "volume_Å3_per_atom": 10.47, "magnetic_order": "none", "dimensions_of_bonding": 3, "is_polar": false, "nearest_neighbours_Å": {"H–O": 0.98, "S–O": 1.48, "Mg–O": 2.02, "K–O": 2.71}, "neighbours": {"K": "8 O at 2.71 to 3.30 Å [2 more O at 3.68 to 3.72 Å]", "Mg": "6 O (2 at 2.02, 2 at 2.09 and 2 at 2.11 Å) [MgO₆ octahedron]", "H1, H2, H5 and H6": "1 O at 0.98 to 0.99 Å, facing 1 O at 1.68 to 1.75 Å (O–H···O 171 to 179°)", "H3 and H4": "1 O at 0.98 Å, facing 1 O at 1.79 to 1.83 Å (O–H···O 169 to 172°)", "S": "4 O (1 at 1.48 and 3 at 1.49 Å)", "O1 and O3": "2 H at 0.98 to 0.99 Å (105 to 107° apart), 1 Mg at 2.09 to 2.11 Å and 1 K at 2.97 to 3.07 Å", "O2 and O6": "1 S at 1.49 Å and 1 K at 2.71 to 2.82 Å", "O4": "1 S at 1.48 Å and 2 K at 2.91 and 3.30 Å", "O5": "2 H at 0.98 Å (106° apart) and 1 Mg at 2.02 Å", "O7": "1 S at 1.49 Å and 2 K at 2.84 and 2.89 Å"}, "shortest_distances_of_other_pairs_Å": {"K–S": 3.43}, "lowest_mixture_of_other_formulas": [{"formula": "K2Mg(SO4)2·4H2O", "space_group": "P2_1/c", "share_of_atoms": 0.806, "formation_energy_eV_per_atom": -1.601, "structure_is_from": "the Materials Project"}, {"formula": "H2O", "space_group": "Cmc2_1", "share_of_atoms": 0.194, "formation_energy_eV_per_atom": -1.045, "structure_is_from": "the Materials Project"}], "energy_above_that_mixture_meV_per_atom": -1}, "measured": ["Measured at an unlisted temperature: a = 6.133 Å, b = 12.248 Å, c = 9.095 Å and β = 104.88° (Bosi et al., American Mineralogist, 2009; COD 9013501). The relaxed volume is 1.7% smaller. In the measured cell, the relaxed fractional coordinates put every atom but H within 0.08 Å of its measured place, and every H within 0.30 Å. A measured place of H is often rough, above all where it was found with X-rays, which hardly see H and put it too near the atom that it is bonded to.", "Measured: density 2.0337 g/cm³ (293 K).", "Measured: density 2.028 g/cm³ (picromerite, specific gravity).", "Measured: density 2.03 g/cm³ (picromerite).", "Measured: formation enthalpy -4538 kJ/mol for K2Mg(SO4)2(H2O)6 (monoclinic).", "Measured: volume 10.56 Å³/atom (diffraction).", "Measured: volume 10.65 Å³/atom (diffraction)."], "notes_on_the_results": {"notes": ["DFT reaches this structure both by itself and after a learned potential has taken the relaxation's first steps. No distortion of lower symmetry was looked for, except any that an order of spins or orbitals brings, so the crystal may be unstable against one.", "The relaxed crystal is itself among the listed phases, one from the Materials Project, and the Materials Project or the COD lists a sample in its space group.", "No moments survive from a start with parallel spins.", "The band gap is direct, at Γ."]}, "run_times": {"relaxation_and_ground_state": ["The learned potential PET-MAD, first guess at the structure, which DFT may not use (62 atoms): 42 s on 4 vCPUs (AMD EPYC).", "r²SCAN single point, 3 runs (62 atoms): from 17 s (20 k-points, spin-polarised) to 18 s (60 k-points) on 16 vCPUs (AMD EPYC), summing to 53 s.", "r²SCAN relaxation, 2 runs (62 atoms): 24 s (20 k-points, 6 steps) and 26 s (12 k-points, 7 steps) on 16 vCPUs (AMD EPYC).", "r²SCAN single point with band energies, 2 runs (62 atoms, 20 k-points): 14 s (bands at 15 k-points) and 45 s (bands at 71 k-points) on 16 vCPUs (AMD EPYC).", "Together these used 46 vCPU-minutes."]}}